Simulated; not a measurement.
{"formula": "Y2CoRu3", "space_group": "R-3m", "property": "optical response and colour of a metal", "method": {"name": "r²SCAN", "program": "dft", "known_error": "In our tests on 21 metals, its reflectance near 633 nm missed the measured one by 4 percentage points in the median, but by 19 to 28 in copper, TiN and AuAl₂, and in an earlier test by 38 in VN."}, "notes": ["The spectrum is that of independent particles, without local fields or spin–orbit coupling. The free electrons' damping isn't calculated, but taken as 0.1 eV. The transitions between bands are smeared by 0.1 eV, and their lifetimes, which would smooth peaks and dips, are left out.", "A reflectance is a flat surface's at normal incidence, and the colour is that of its mirror reflection in daylight. They and ε are means over polarisations. The film is free-standing and has that mean ε, and the sunlight is AM1.5G. The sphere is far smaller than the wavelength, and a value for a range is a mean over photon energy.", "These are the figures of the magnetic order that is given, and can change much with that order. The plasma energy and colour can be far off if the moments are false.", "The lowest plasmon is taken as the first energy at which ε₁ rises through zero with an ε₂ under 2, or under 5 if that zero is sharp. The strongest peak of energy loss can lie far higher. Over 8 eV ε₁ often grazes zero, so the plasmon can be many eV wide, and another zero could have counted. Its energy hasn't been tested against measurement.", "The remaining notes are on the crystal's structure and ground state.", "r²SCAN puts the magnetic metals Cr, Fe and Co too low in energy beside many of their compounds, so one that has been made can seem unstable, most of all where that element is among its competing phases.", "r²SCAN can give a metal moments that are too large, or that the real one lacks, and can choose the wrong order."], "structure": {"cell": {"a": 5.273, "c": 12.816}, "sites": [["Y", "6c", 0, 0, 0.3756], ["Co", "3a", 0, 0, 0], ["Ru", "9d", 0.5, 0, 0.5]], "relaxed_in": "r²SCAN", "starting_structure": "a calculated one from the Materials Project"}, "values": {"unscreened_plasma_energy_of_free_electrons_eV": 3.78, "least_unscreened_plasma_energy_over_polarisations_eV": 2.52, "polarisation_of_plasmon_and_onset": "across c", "lowest_plasmon_eV": 9.92, "interband_onset_eV": null, "reflectance_percent": {"450 nm": 62, "550 nm": 68, "633 nm": 68, "650 nm": 69}, "permittivity_at_633_nm": {"ε1": -12, "ε2": 32}, "interband_ε2": {"0.5 eV": 67, "0.75 eV": 59, "1 eV": 54, "1.25 eV": 58, "1.5 eV": 50, "2 eV": 31, "3 eV": 15, "5 eV": 7.7}, "plasmonic_quality_−ε1/ε2_at_633_nm": 0.37, "colour_CIELAB": {"L*": 86, "a*": -1, "b*": 4, "C*": 5}, "sunlight_absorbed_by_an_opaque_piece_percent": 33, "daylight_through_a_10_nm_film_percent": 15, "width_of_hyperbolic_range_eV": 0.0, "absorption_of_a_small_sphere_in_water_um2_per_um3": {"400 to 700 nm": 12, "700 to 1350 nm": 2.6}, "mean_interband_ε2_from_800_to_2500_nm": 57}, "ground_state": {"method": "r²SCAN", "program": "dft", "energy_above_hull_meV_per_atom": 12, "magnetic_order": "ferromagnetic"}, "notes_on_the_results": {"notes": ["The free electrons' plasma energy is 3.78 eV (4.3 across c and 2.5 along c). The plasmon is given for light polarised across c, where the crystal conducts best. That polarisation's ε₁ first rises through zero at 0.64 eV, but with an ε₂ of 74 that is too damped to count as a plasmon. The lowest zero that is sharp, or has little loss, is the plasmon at 9.92 eV.", "For light polarised across c, the ε₂ of the transitions between bands is already over 1 at 0.3 eV, the lowest energy that is looked at, so no onset is given. A clear window, in which it stays under 1 just above the plasmon, is looked for only where the plasmon lies under 5 eV.", "At 633 nm, depending on the polarisation, it reflects 71% across c and 62% along c, a contrast of 9 points.", "The absorption of a small sphere of it in water has no strong, clear peak between 0.5 and 5 eV, but rises to 70 μm² per μm³ by 5 eV. The sphere's plasmon needs ε₁ near −3.5 and a small ε₂.", "From 1.24 eV to 1.65 eV, ε₁ is negative for one polarisation and positive for another, and that is the widest of several such stretches. But to count as hyperbolic it has to be larger in size than ε₂ in both, and no such range is 0.05 eV wide. Within that stretch it comes nearest at 1.51 eV, where ε is −8.5 + 50i across c and 8.6 + 49i along c."]}, "run_times": {"this_property": ["r²SCAN single point with independent-particle optics (6 atoms, 1,024 k-points, 106 bands, k·p interpolation between the k-points, spin-polarised): 2.6 min on 4 vCPUs (AMD EPYC)."]}}